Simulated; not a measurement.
{"formula": "Zr5TaSb2", "space_group": "I4/mcm", "property": "orbital make-up of the electronic states", "method": {"name": "r²SCAN, with Löwdin's projections of the states", "program": "our DFT code", "known_error": "In our tests on 61 crystals, our DFT code and VASP agreed within 0.05 eV on a centre and 1 point on a share nine times in ten, but another choice of orbitals often changes a share by 10 to 60% of itself, and typically moves a centre by 0.1 eV, or by 0.3 for an early metal's d and 0.7 for a metal's p."}, "notes": ["Our DFT code projects the states on free atoms' orbitals, made orthogonal by Löwdin's method, and our own script averages over energy, so counts and shares are approximate.", "A shell's centre is the mean energy of the middle 80% of its filled states, over all its element's atoms, and its marks are the means around their 10% and 90% points. Its count includes its share of the bonds, so a formally empty shell has one too.", "Energies are from the Fermi level, and states are counted down to −17 eV. A shell may have gaps between its marks, so its centre is a mean and needn't be a level. Weight in a distant band can pull a mark far out, and the centre too.", "Densities of states are of both spins, and are converged to about 5%, except beside narrow peaks and in dips. Those at the Fermi level are averaged over about 0.1 eV, so beside a steep edge they take in its tail.", "The rest of the states lies in shells that aren't named, such as most elements' outer s, or in no orbital, as between the atoms. Most metals' empty p shells aren't projected on, so their neighbours' counts and shares take in part of that weight.", "These states are calculated without spin–orbit coupling, which would split Sb 5p and Ta 5d."], "values": {"filled_shells": {"Zr 4d": {"electrons_per_atom": 3.1, "centre_eV": -1.66, "lower_mark_eV": -4.5, "upper_mark_eV": -0.3}, "Ta 5d": {"electrons_per_atom": 4.0, "centre_eV": -1.67, "lower_mark_eV": -3.1, "upper_mark_eV": -0.7}, "Sb 5s": {"electrons_per_atom": 1.5, "centre_eV": -10.14, "lower_mark_eV": -10.6, "upper_mark_eV": -8.3}, "Sb 5p": {"electrons_per_atom": 3.7, "centre_eV": -3.55, "lower_mark_eV": -4.9, "upper_mark_eV": -1.8}}, "states_at_the_fermi_level_per_eV_per_atom": 0.9, "mean_states_per_eV_per_atom_in_ranges_from_the_fermi_level": {"−1.5 to 0 eV": 1.04, "−0.3 to 0 eV": 0.89, "0 to 0.3 eV": 0.68, "0 to 1.5 eV": 0.76}, "shares_at_the_fermi_level_percent": {"Zr 4d": 78, "Ta 5d": 8, "Sb 5p": 4, "the rest": 10}, "states_at_the_fermi_level_per_eV_per_atom_of_its_element": {"Zr 4d": 1.12, "Ta 5d": 0.57, "Sb 5s": 0.012, "Sb 5p": 0.14}}, "structure": {"cell": {"a": 11.246, "c": 5.653}, "sites": [["Zr", "4b", 0, 0.5, 0.25], ["Zr", "16k", 0.0775, 0.214, 0], ["Ta", "4a", 0, 0, 0.25], ["Sb", "8h", 0.1613, 0.6613, 0]], "relaxed_in": "r²SCAN", "starting_structure": "a calculated one, made by putting other elements into a structure from the Materials Project or the Crystallography Open Database and relaxing it with the learned potential PET-OMat"}, "ground_state": {"method": "r²SCAN", "program": "our DFT code", "energy_above_hull_meV_per_atom": 34, "magnetic_order": "none"}, "notes_on_the_results": {"notes": ["Within 1.5 eV of the Fermi level the density of states, per eV and atom and averaged over about 0.1 eV, is highest (1.45) at −0.95 eV. It stays above half of that from −1.53 to −0.33 eV, which reaches beyond those 1.5 eV. Within 1.5 eV of the Fermi level it is lowest (0.57) at +0.40 eV."]}, "run_times": {"this_property": ["Our DFT code, r²SCAN single point with density of states (16 atoms, 7×7×7 k-mesh, 13×13×13 k-mesh for the density of states): 66 s on 16 vCPUs (AMD EPYC)."]}}